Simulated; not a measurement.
{"series": "Capture at the levels of Ge_Ga–Li_Ga in wurtzite GaN", "what_changes": "the charge", "about": "These values are gathered from the members' own records, and the series may have further members that aren't given here. A pair of members is compared in the methods that have both. The methods disagree on it if two put it in opposite orders, each by more than any stated margin, and it's otherwise too close to tell if one is within that margin. Signs are counted likewise. A percentage is null where the mean size is within the margin. Agreement between methods doesn't show that they're right.", "quantities": [{"quantity": "the level above the valence band, in eV", "methods_and_checks": ["DFT, in supercells of 120 to 224 sites, with the screened hybrid HSE06, r²SCAN with 1/ε∞ of exact exchange (DD-r²SCAN), the middle-range hybrid HISS and plain r²SCAN. Each has its own band edges and its own curves, along the line between the two charges' minima. A small v is a vacancy. HSE06's levels passed their lab check, missing 55 measured ones, mostly in Si, Ge and GaN, by 0.13 eV on average (10% of the gap), while HISS's and r²SCAN's failed it. HSE06's differences within a host missed by 0.14 eV, nearly their own mean size, its only three in oxides were about 0.4 eV too shallow, and no gate oxide or silicon nitride was checked."], "members": [{"member": "(+1/0)", "note": "Its own record has further notes. It's outside the gap in r²SCAN.", "HSE06": 0.25, "DD-r²SCAN": 0.53, "HISS": 0.64, "r²SCAN": -0.07}, {"member": "(0/-1)", "note": "Its own record has further notes.", "HSE06": 0.8, "DD-r²SCAN": 1.09, "HISS": 1.23, "r²SCAN": 0.35}], "agreement": {"margin": 0.03, "all methods": {"on_each_pair's_order": {"disagree": 0}}, "DD-r²SCAN against HSE06": {"on_each_member's_sign": {"agree": 2, "disagree": 0}, "on_each_pair's_order": {"disagree": 0}, "mean_difference": 0.285, "mean_absolute_difference_as_percent_of_the_mean_size": 54.3}, "HISS against HSE06": {"on_each_member's_sign": {"agree": 2, "disagree": 0}, "on_each_pair's_order": {"disagree": 0}, "mean_difference": 0.41, "mean_absolute_difference_as_percent_of_the_mean_size": 78.1, "mean_absolute_difference_in_changes_between_members_as_percent_of_their_mean_size": 7.3}, "r²SCAN against HSE06": {"on_each_pair's_order": {"disagree": 0}, "mean_difference": -0.385, "mean_absolute_difference_as_percent_of_the_mean_size": 73.3, "mean_absolute_difference_in_changes_between_members_as_percent_of_their_mean_size": 23.6}}}, {"quantity": "the mean of the two charges' relaxation energies, in eV", "methods_and_checks": ["DFT, in supercells of 120 to 224 sites, with the screened hybrid HSE06, r²SCAN with 1/ε∞ of exact exchange (DD-r²SCAN), the middle-range hybrid HISS and plain r²SCAN. Each has its own band edges and its own curves, along the line between the two charges' minima. A small v is a vacancy. These missed their lab check: 20 in HSE06, mostly in GaN, were too large by 0.17 eV on average (53% of their mean), as an offset and not a factor, though changes within a host were good to 28%."], "members": [{"member": "(+1/0)", "note": "Its own record has further notes. HSE06's, DD-r²SCAN's and r²SCAN's rest on an extended curve.", "HSE06": 0.63, "DD-r²SCAN": 0.69, "HISS": 0.86, "r²SCAN": 0.26}, {"member": "(0/-1)", "note": "Its own record has further notes. r²SCAN's rests on an extended curve.", "HSE06": 0.7, "DD-r²SCAN": 0.76, "HISS": 0.88, "r²SCAN": 0.48}], "agreement": {"margin": 0.03, "all methods": {"on_each_member's_sign": {"agree": 2, "disagree": 0}, "on_each_pair's_order": {"agree": 0, "disagree": 0}}, "DD-r²SCAN against HSE06": {"on_each_member's_sign": {"agree": 2, "disagree": 0}, "on_each_pair's_order": {"disagree": 0}, "mean_difference": 0.06, "mean_absolute_difference_as_percent_of_the_mean_size": 9.0, "mean_absolute_difference_in_changes_between_members_as_percent_of_their_mean_size": 0.0}, "HISS against HSE06": {"on_each_member's_sign": {"agree": 2, "disagree": 0}, "on_each_pair's_order": {"agree": 0, "disagree": 0}, "mean_difference": 0.205, "mean_absolute_difference_as_percent_of_the_mean_size": 30.8, "mean_absolute_difference_in_changes_between_members_as_percent_of_their_mean_size": 71.4}, "r²SCAN against HSE06": {"on_each_member's_sign": {"agree": 2, "disagree": 0}, "on_each_pair's_order": {"disagree": 0}, "mean_difference": -0.295, "mean_absolute_difference_as_percent_of_the_mean_size": 44.4, "mean_absolute_difference_in_changes_between_members_as_percent_of_their_mean_size": 214.3}}}, {"quantity": "the classical barrier to capturing an electron, in eV, where the level is in the gap and the curves give one under 2.5", "methods_and_checks": ["DFT, in supercells of 120 to 224 sites, with the screened hybrid HSE06, r²SCAN with 1/ε∞ of exact exchange (DD-r²SCAN), the middle-range hybrid HISS and plain r²SCAN. Each has its own band edges and its own curves, along the line between the two charges' minima. A small v is a vacancy. These missed their lab check: half of 16 in HSE06 were 0.12 to 2.3 eV where the measured activation energy is under 0.09, so a high one doesn't show that the real capture is slow."], "members": [{"member": "(+1/0)", "note": "Its own record has further notes. HSE06's, DD-r²SCAN's and HISS's rest on an extended curve."}, {"member": "(0/-1)", "note": "Its own record has further notes."}]}, {"quantity": "the classical barrier to capturing a hole, in eV, where the level is in the gap and the curves give one under 2.5", "methods_and_checks": ["DFT, in supercells of 120 to 224 sites, with the screened hybrid HSE06, r²SCAN with 1/ε∞ of exact exchange (DD-r²SCAN), the middle-range hybrid HISS and plain r²SCAN. Each has its own band edges and its own curves, along the line between the two charges' minima. A small v is a vacancy. These missed their lab check: half of 16 in HSE06 were 0.12 to 2.3 eV where the measured activation energy is under 0.09, so a high one doesn't show that the real capture is slow."], "members": [{"member": "(+1/0)", "note": "Its own record has further notes. HSE06's and DD-r²SCAN's rest on an extended curve.", "HSE06": 0.06, "DD-r²SCAN": 0.0, "HISS": 0.01}, {"member": "(0/-1)", "note": "Its own record has further notes. HSE06's, DD-r²SCAN's, HISS's and r²SCAN's rest on an extended curve.", "HSE06": 0.01, "DD-r²SCAN": 0.07, "HISS": 0.06, "r²SCAN": 0.0}], "agreement": {"margin": 0.03, "all methods": {"on_each_member's_sign": {"agree": 0, "disagree": 0, "too_close_to_tell": 2}, "on_each_pair's_order": {"agree": 0}}, "DD-r²SCAN against HSE06": {"on_each_member's_sign": {"agree": 0, "disagree": 0, "too_close_to_tell": 2}, "on_each_pair's_order": {"agree": 0}, "mean_difference": 0.0, "mean_absolute_difference_as_percent_of_the_mean_size": 171.4, "mean_absolute_difference_in_changes_between_members_as_percent_of_their_mean_size": 240.0}, "HISS against HSE06": {"on_each_member's_sign": {"agree": 0, "disagree": 0, "too_close_to_tell": 2}, "on_each_pair's_order": {"agree": 0}, "mean_difference": 0.0, "mean_absolute_difference_as_percent_of_the_mean_size": 142.9, "mean_absolute_difference_in_changes_between_members_as_percent_of_their_mean_size": 200.0}}}]}